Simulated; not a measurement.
{"formula": "La6Ir2O", "space_group": "P2_1/c", "property": "surface energy and work function", "of": {"face": "(1 0 -1)", "termination": "half a plane of O, with Ir at 0.36 Å beneath it as cut"}, "method": {"name": "r²SCAN on a slab", "program": "dft"}, "notes": ["The cut leaves half of one plane on each side, and a face that ends in a whole plane can have very different values.", "The slab is bare and stoichiometric. A learned potential (PET-OMat) chose its cut and starting positions, from which r²SCAN relaxed it.", "The values leave out spin–orbit coupling."], "caution": "Some of these results are doubtful; see the notes after them.", "structure": {"cell": {"a": 6.713, "b": 7.318, "c": 11.991, "beta": 122.04}, "sites": [["La", "4e", 0.1133, 0.179, 0.438], ["La", "4e", 0.2525, 0.6581, 0.4313], ["La", "4e", 0.3652, 0.0481, 0.2366], ["Ir", "4e", 0.1817, 0.1083, 0.7352], ["O", "2a", 0, 0, 0]], "relaxed_in": "r²SCAN", "starting_structure": "a calculated one from the Alexandria database", "slab": {"atoms": 72, "thickness_A": 13.4, "surface_cell": {"a": 10.17, "b": 14.64, "gamma": 90.0}}}, "values": {"surface_energy_J_per_m2": null, "work_function_eV": null}, "ground_state": {"method": "r²SCAN", "program": "dft", "energy_above_hull_meV_per_atom": 30, "magnetic_order": "none"}, "notes_on_the_results": {"notes": ["More than 3.5 Å below the face, neighbouring atoms move 0.7 Å against each other as the slab relaxes, so it may no longer be a piece of this crystal. So its figures are unreliable, and none is given as a value.", "The cut breaks 18.8 La–La (3.61 to 4.01 Å), 8.1 La–Ir (2.80 to 3.38 Å) and 4.0 La–O (2.52 to 2.69 Å) bonds per nm², for the two new faces together.", "The remaining notes are on the crystal's structure and ground state.", "Started from a learned potential's guess instead, DFT relaxes the crystal into another form, with space group P2_1/c and 27.93 Å³ per atom, which is 4 meV per atom lower."], "on_the_method": {"known_error": "None applies, since it gives no value."}}, "run_times": {"this_property": ["The learned potential PET-OMat, first guess at the structure, which DFT may not use (18 atoms): 10 s on 4 vCPUs (AMD EPYC).", "The learned potential PET-OMat, screening and relaxations of candidate slabs, 3 runs (at most 112 atoms): from 62 s (1 face) to 4.2 min (14 faces) on 16 vCPUs, summing to 7.4 min.", "r²SCAN relaxation in a fixed cell, 5 runs (cell with vacuum): from 2.6 min (36 atoms, 24 k-points, 8 steps) to 6.7 min (72 atoms, 12 k-points, 10 steps) on 16 vCPUs (AMD EPYC), summing to 23 min.", "r²SCAN single point, 8 runs: from 65 s (18 atoms, 486 k-points) to 4.7 min (72 atoms, 24 k-points, cell with vacuum) on 16 vCPUs (AMD EPYC), summing to 20 min.", "r²SCAN single point (18 atoms, 504 k-points): 2.8 min on 4 vCPUs (Intel Xeon 6975P-C).", "r²SCAN single point (36 atoms, 280 k-points): 7 s on one H100 GPU.", "Together these used 14 vCPU-hours and 7 s of an H100.", "These runs were for 5 cuts of its faces together."]}}